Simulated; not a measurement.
{"formula": "BaCuO2(O2)", "space_group": "P-1", "property": "Bader charges", "method": {"name": "r²SCAN, with Bader's analysis of the density", "program": "our DFT code", "known_error": "In our tests on over 100 crystals, our DFT code's and VASP's mean charges of an element differed by 0.01 e in the median, and by about 0.3 e at most, in perchlorates, where our DFT code's match a calculation with all the electrons."}, "notes": ["Sites are numbered by element in the order of the structure's list, and are given only where an element's atoms differ by 0.05 e or more.", "A Bader charge is not an oxidation state: in a salt it's usually smaller, and in an alloy it also counts how the atoms share the space.", "Our own script averages the atoms' charges, and gives any maximum of the density on a bond between two like atoms of a non-metal or metalloid to those atoms.", "The remaining notes are on the crystal's structure and ground state.", "Where the moments lie on non-metals, the gap in r²SCAN can be far narrower than a hybrid functional's.", "r²SCAN can choose the wrong magnetic order, or give one to a crystal that really has none."], "structure": {"cell": {"a": 4.626, "b": 5.967, "c": 6.835, "alpha": 72.58, "beta": 86.85, "gamma": 85.14}, "sites": [["Ba", "2i", 0.22, 0.0949, 0.2058], ["Cu", "2i", 0.1868, 0.3914, 0.6494], ["O", "2i", 0.0675, 0.6947, 0.5058], ["O", "2i", 0.2622, 0.0988, 0.8063], ["O", "2i", 0.3229, 0.6162, 0.1267], ["O", "2i", 0.4649, 0.518, 0.7711]], "relaxed_in": "r²SCAN", "starting_structure": "a calculated one from the Alexandria database"}, "values": {"mean_charges_e": {"Ba": 1.63, "Cu": 1.25, "O": -0.72}, "charges_of_unlike_sites_e": {"O1": -1.03, "O2": -1.17, "O3": -0.31, "O4": -0.36}, "mean_basin_volumes_Å3": {"Ba": 25.1, "Cu": 10.5, "O": 13.5}}, "ground_state": {"method": "r²SCAN", "program": "our DFT code", "energy_above_hull_meV_per_atom": 83, "magnetic_order": "antiferromagnetic"}, "run_times": {"this_property": ["Our DFT code, r²SCAN single point with Bader charges (12 atoms, 240 k-points, spin-polarised): 63 s on 16 vCPUs (AMD EPYC)."]}}